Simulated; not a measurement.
{"formula": "Ni5FeO4(BO3)2", "space_group": "Pmc2_1", "property": "magnetic ground state among collinear orders", "method": {"name": "r²SCAN+U (U = 2.4 eV on Ni and 2.5 eV on Fe)", "program": "dft", "known_error": "On oxides and halides with a U in our tests, it told rightly whether a magnet has a net moment or is an antiferromagnet in 158 of 184, missed measured ordered moments by 0.3 μB on average, and gave an order to 10 of 11 that really have none. Its competing phases and elements may have used any of our builds. Put on one zero, their energies agreed within 0.13 meV per atom in nine of ten, but about one magnetic run in fifty ended in another state."}, "notes": ["The moments are spins alone, and a site's is that within a sphere whose radius is about 0.4 of its atom's shortest bond.", "A label such as Ni1 counts that element's sites, in the structure's order.", "In our tests on oxides, the gap in r²SCAN with a U missed measured ones by 0.5 eV on average, and was about as often too wide as too narrow."], "caution": "Some of these results are doubtful; see the notes after them.", "values": {"magnetic_order": "antiferromagnetic", "kind_of_order_is_decided_in_this_method": true, "net_moment_μB_per_formula_unit": 0.0, "site_moments_μB": {"Ni1": [1.63, -1.63], "Ni2": [1.7, -1.7], "Ni3": [1.68, -1.68], "Ni4": [1.29, -1.29], "Ni5": [1.62, -1.62], "Fe": [3.93, -3.93], "O1": [0.11, -0.11], "O2": [0.15, -0.15], "O3": [0.19, -0.19], "O4": [0.06, -0.06], "O7": [0.07, -0.07]}, "list_of_orders": [{"order": "the ground state's order (spins opposed in none of the Ni4–Ni5 pairs at 2.72 Å, all of the Fe–Ni5 pairs at 2.80 Å, all of the Ni2–Ni4 pairs at 2.98 Å, all of the Fe–Ni2 pairs at 3.03 Å, all of the Ni3–Ni4 pairs at 3.06 Å, none of the Ni4–Ni5 pairs at 4.04 Å and all of the Fe–Ni5 pairs at 4.09 Å)", "energy_meV_per_magnetic_atom": -25}, {"order": "spins opposed in none of the Ni4–Ni5 pairs at 2.72 Å, all of the Fe–Ni5 pairs at 2.80 Å, all of the Ni2–Ni4 pairs at 2.98 Å, none of the Fe–Ni2 pairs at 3.03 Å, none of the Ni3–Ni4 pairs at 3.06 Å, none of the Ni4–Ni5 pairs at 4.04 Å and all of the Fe–Ni5 pairs at 4.09 Å", "energy_meV_per_magnetic_atom": -24}, {"order": "spins opposed in none of the Ni4–Ni5 pairs at 2.72 Å, all of the Fe–Ni5 pairs at 2.80 Å, all of the Ni2–Ni4 pairs at 2.98 Å, none of the Fe–Ni2 pairs at 3.03 Å, all of the Ni3–Ni4 pairs at 3.06 Å, none of the Ni4–Ni5 pairs at 4.04 Å and all of the Fe–Ni5 pairs at 4.09 Å", "energy_meV_per_magnetic_atom": -23}, {"order": "Fe opposed to Ni (spins opposed in none of the Ni4–Ni5 pairs at 2.72 Å, all of the Fe–Ni5 pairs at 2.80 Å, none of the Ni2–Ni4 pairs at 2.98 Å, all of the Fe–Ni2 pairs at 3.03 Å, none of the Ni3–Ni4 pairs at 3.06 Å, none of the Ni4–Ni5 pairs at 4.04 Å and all of the Fe–Ni5 pairs at 4.09 Å)", "energy_meV_per_magnetic_atom": -18.1}, {"order": "spins opposed in all of the Ni4–Ni5 pairs at 2.72 Å, all of the Fe–Ni5 pairs at 2.80 Å, all of the Ni2–Ni4 pairs at 2.98 Å, none of the Fe–Ni2 pairs at 3.03 Å, none of the Ni3–Ni4 pairs at 3.06 Å, all of the Ni4–Ni5 pairs at 4.04 Å and all of the Fe–Ni5 pairs at 4.09 Å", "energy_meV_per_magnetic_atom": -11.0}, {"order": "parallel spins", "energy_meV_per_magnetic_atom": 0}]}, "structure": {"cell": {"a": 2.973, "b": 9.149, "c": 12.262}, "sites": [["Ni", "2a", 0, 0.245, 0], ["Ni", "2a", 0, 0.2461, 0.281], ["Ni", "2a", 0, 0.2463, 0.562], ["Ni", "2b", 0.5, 0.0091, 0.1673], ["Ni", "2b", 0.5, 0.2469, 0.7816], ["Fe", "2b", 0.5, 0.4894, 0.3965], ["B", "2b", 0.5, 0.0262, 0.4206], ["B", "2b", 0.5, 0.4766, 0.1423], ["O", "2a", 0, 0.1289, 0.7016], ["O", "2a", 0, 0.1385, 0.1384], ["O", "2a", 0, 0.3575, 0.425], ["O", "2a", 0, 0.3622, 0.8578], ["O", "2b", 0.5, 0.1013, 0.3234], ["O", "2b", 0.5, 0.1001, 0.5179], ["O", "2b", 0.5, 0.125, 0.9217], ["O", "2b", 0.5, 0.3732, 0.641], ["O", "2b", 0.5, 0.3996, 0.0447], ["O", "2b", 0.5, 0.4, 0.2391]], "relaxed_in": "r²SCAN+U (U = 2.4 eV on Ni and 2.5 eV on Fe)", "starting_structure": "a guess, made by putting other elements into another crystal's structure, and relaxing or resizing it with learned potentials"}, "ground_state": {"method": "r²SCAN+U", "program": "dft", "energy_above_hull_meV_per_atom": 0}, "notes_on_the_results": {"notes": ["By their coarse meshes of k-points, the list's energies can be several meV off.", "Spins are parallel out to 2.73 Å, and opposed in all of the Fe–Ni5 pairs at 2.79 Å and in none of the Fe–Fe pairs at 2.97 Å. The pairs that O bridges at over 140° are Ni–O–Ni at 4.04 Å (164°), all parallel; and Fe–O–Ni at 4.08 Å (165°), all opposed.", "This is the lowest state found from 62 collinear starts. The list's distances and energies, per Ni or Fe atom, are from rougher runs with fewer k-points, on the structure relaxed from parallel spins. With the two compared states relaxed and with the full k-points, this state lies 26 meV per Ni or Fe atom below parallel spins. The list leaves out further states, from −22 up.", "The electrons with a U may settle in several states, and this is the lowest that a search found in this cell."]}}